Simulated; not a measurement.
{"formula": "Ba4RhAg", "space_group": "C2/c", "property": "Bader charges", "method": {"name": "r²SCAN, with Bader's analysis of the density", "program": "our DFT code", "known_error": "In our tests on over 100 crystals, our DFT code's and VASP's mean charges of an element differed by 0.01 e in the median, and by about 0.3 e at most, in perchlorates, where our DFT code's match a calculation with all the electrons."}, "notes": ["Sites are numbered by element in the order of the structure's list, and are given only where an element's atoms differ by 0.05 e or more.", "A Bader charge is not an oxidation state: in a salt it's usually smaller, and in an alloy it also counts how the atoms share the space.", "Our own script averages the atoms' charges, and gives any maximum of the density on a bond between two like atoms of a non-metal or metalloid to those atoms.", "Electrons between the atoms, as in an electride, count as an atom's unless the density has a maximum there."], "values": {"mean_charges_e": {"Ba": 0.92, "Rh": -2.07, "Ag": -1.61}, "charges_of_unlike_sites_e": {"Ba1": 0.88, "Ba2": 0.97}, "mean_basin_volumes_Å3": {"Ba": 37.2, "Rh": 47.6, "Ag": 52.0}}, "structure": {"cell": {"a": 17.157, "b": 7.906, "c": 7.97, "beta": 113.26}, "sites": [["Ba", "8f", 0.1234, 0.0448, 0.0536], ["Ba", "8f", 0.1383, 0.4562, 0.6556], ["Rh", "4c", 0.25, 0.25, 0], ["Ag", "4e", 0, 0.2619, 0.25]], "relaxed_in": "r²SCAN", "starting_structure": "a calculated one from the Alexandria database"}, "ground_state": {"method": "r²SCAN", "program": "our DFT code", "energy_above_hull_meV_per_atom": 49, "magnetic_order": "none"}, "run_times": {"this_property": ["Our DFT code, r²SCAN single point with Bader charges (12 atoms, 200 k-points): 26 s on 16 vCPUs (Intel Xeon)."]}}